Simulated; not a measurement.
{"formula": "Sc3Ir4Sn", "space_group": "R-3m", "property": "orbital make-up of the electronic states", "method": {"name": "r²SCAN, with Löwdin's projections of the states", "program": "our DFT code", "known_error": "In our tests on 61 crystals, our DFT code and VASP agreed within 0.05 eV on a centre and 1 point on a share nine times in ten, but another choice of orbitals often changes a share by 10 to 60% of itself, and typically moves a centre by 0.1 eV, or by 0.3 for an early metal's d and 0.7 for a metal's p."}, "notes": ["Our DFT code projects the states on free atoms' orbitals, made orthogonal by Löwdin's method, and our own script averages over energy, so counts and shares are approximate.", "A shell's centre is the mean energy of the middle 80% of its filled states, over all its element's atoms, and its marks are the means around their 10% and 90% points. Its count includes its share of the bonds, so a formally empty shell has one too.", "Energies are from the Fermi level, and states are counted down to −12 eV, or −17 for Sc 3d, Sn 5s and Sn 5p. A shell may have gaps between its marks, so its centre is a mean and needn't be a level. Weight in a distant band can pull a mark far out, and the centre too.", "Densities of states are of both spins, and are converged to about 5%, except beside narrow peaks and in dips. Those at the Fermi level are averaged over about 0.1 eV, so beside a steep edge they take in its tail.", "The rest of the states lies in shells that aren't named, such as most elements' outer s, or in no orbital, as between the atoms. Most metals' empty p shells aren't projected on, so their neighbours' counts and shares take in part of that weight.", "The d shell of Sc is wide enough to take in part of the neighbours' states, so its weight in the filled states and at the Fermi level can be too high.", "These states are calculated without spin–orbit coupling, which would split Ir 5d and Sn 5p."], "caution": "The crystal's structure or ground state is in some doubt; see the notes after the results.", "structure": {"cell": {"a": 4.541, "c": 22.371}, "sites": [["Sc", "3a", 0, 0, 0], ["Sc", "6c", 0, 0, 0.2491], ["Ir", "6c", 0, 0, 0.1233], ["Ir", "6c", 0, 0, 0.3742], ["Sn", "3b", 0, 0, 0.5]], "relaxed_in": "r²SCAN", "starting_structure": "a calculated one from the Alexandria database"}, "values": {"filled_shells": {"Sc 3d": {"electrons_per_atom": 1.9, "centre_eV": -3.23, "lower_mark_eV": -5.4, "upper_mark_eV": -1.2}, "Ir 5d": {"electrons_per_atom": 8.1, "centre_eV": -3.27, "lower_mark_eV": -4.9, "upper_mark_eV": -1.8}, "Sn 5s": {"electrons_per_atom": 1.3, "centre_eV": -9.18, "lower_mark_eV": -10.5, "upper_mark_eV": -3.4}, "Sn 5p": {"electrons_per_atom": 2.8, "centre_eV": -4.82, "lower_mark_eV": -6.8, "upper_mark_eV": -1.4}}, "states_at_the_fermi_level_per_eV_per_atom": 0.39, "mean_states_per_eV_per_atom_in_ranges_from_the_fermi_level": {"−1.5 to 0 eV": 0.29, "−0.3 to 0 eV": 0.39, "0 to 0.3 eV": 0.46, "0 to 1.5 eV": 0.65}, "shares_at_the_fermi_level_percent": {"Ir 5d": 64, "Sc 3d": 14, "Sn 5p": 7, "Sn 5s": 1, "the rest": 15}, "states_at_the_fermi_level_per_eV_per_atom_of_its_element": {"Sc 3d": 0.14, "Ir 5d": 0.5, "Sn 5s": 0.047, "Sn 5p": 0.21}}, "ground_state": {"method": "r²SCAN", "program": "our DFT code", "energy_above_hull_meV_per_atom": 51, "magnetic_order": "ferromagnetic"}, "notes_on_the_results": {"notes": ["Within 1.5 eV of the Fermi level the density of states, per eV and atom and averaged over about 0.1 eV, is highest (0.86) at +0.35 eV. Within 1.5 eV of the Fermi level it is lowest (0.019) at −0.55 eV.", "The remaining notes are on the crystal's structure and ground state.", "DFT often gives a metal weak moments that the real one lacks, so this one's may not be real.", "Spin–orbit coupling takes the ground state's density of states at the Fermi level from 0.39 to 0.48 per eV per atom."]}, "run_times": {"this_property": ["Our DFT code, r²SCAN single point with density of states (8 atoms, 9×9×9 k-mesh, 17×17×17 k-mesh for the density of states, spin-polarised): 50 s on 16 vCPUs (AMD EPYC)."]}}